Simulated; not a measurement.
{"series": "adsorption of a growth species, as the reaction changes (crystal: AlN; face: (0001)-2×2 with metal adatoms; cover: none)", "what_changes": "the reaction", "about": "These values are gathered from the members' own records, and the series may have further members that aren't given here. A pair of members is compared in the methods that have both. The methods disagree on it if two put it in opposite orders, each by more than any stated margin, and it's otherwise too close to tell if one is within that margin. Signs are counted likewise. A percentage is null where the mean size is within the margin. Agreement between methods doesn't show that they're right.", "quantities": [{"quantity": "the adsorption energy, in eV", "methods_and_checks": ["Plane-wave PAW DFT on slabs in the DFT code, with no zero-point terms. A learned potential proposed the structures, r²SCAN+rVV10 converged them, and any other method is a single point on those. This sort of step hasn't been checked against measurements. Where 17 of our saddles' energies from the gas were set against experiments, mostly for small molecules on silicon and metals, r²SCAN+rVV10 was off by 0.38 eV on average (70% of their mean size), and too low in 16. On the same structures the error was 0.30 eV (55%) in rev-vdW-DF2, 0.28 eV (51%) in RPBE. RPBE has no dispersion term, so can put a state that dispersion binds, as it does a large adsorbed molecule, far too high. The methods' agreement is therefore also counted without it."], "members": [{"member": "AlCH₃(g) → AlCH₃*", "r²SCAN+rVV10": -3.08, "HSE06-D3(BJ)": -3.21, "rev-vdW-DF2": -2.75, "RPBE": -2.43}, {"member": "GaCH₃(g) → GaCH₃*", "note": "Its own record lists a doubt.", "r²SCAN+rVV10": -2.92, "HSE06-D3(BJ)": -3.02, "rev-vdW-DF2": -2.54, "RPBE": -2.08, "ωB97M-V": -2.63}, {"member": "GaCl(g) → GaCl*", "note": "Its own record lists a doubt.", "r²SCAN+rVV10": -2.48, "HSE06-D3(BJ)": -2.62, "rev-vdW-DF2": -2.09, "RPBE": -1.64, "ωB97M-V": -2.23}, {"member": "GaH(g) → GaH*", "note": "Its own record lists a doubt.", "r²SCAN+rVV10": -3.14, "HSE06-D3(BJ)": -3.19, "rev-vdW-DF2": -2.72, "RPBE": -2.32, "ωB97M-V": -2.81}, {"member": "InCH₃(g) → InCH₃*", "r²SCAN+rVV10": -2.57, "HSE06-D3(BJ)": -2.77, "rev-vdW-DF2": -2.27, "RPBE": -1.75}], "agreement": {"margin": 0.03, "all methods but RPBE": {"on_each_member's_sign": {"agree": 5, "disagree": 0}, "on_each_pair's_order": {"agree": 9, "disagree": 0, "too_close_to_tell": 1}}, "all methods": {"on_each_member's_sign": {"agree": 5, "disagree": 0}, "on_each_pair's_order": {"agree": 9, "disagree": 1}}, "HSE06-D3(BJ) against r²SCAN+rVV10": {"on_each_member's_sign": {"agree": 5, "disagree": 0}, "on_each_pair's_order": {"agree": 9, "disagree": 0, "too_close_to_tell": 1}, "mean_difference": -0.124, "mean_absolute_difference_as_percent_of_the_mean_size": 4.4, "mean_absolute_difference_in_changes_between_members_as_percent_of_their_mean_size": 18.6}, "rev-vdW-DF2 against r²SCAN+rVV10": {"on_each_member's_sign": {"agree": 5, "disagree": 0}, "on_each_pair's_order": {"agree": 9, "disagree": 0, "too_close_to_tell": 1}, "mean_difference": 0.364, "mean_absolute_difference_as_percent_of_the_mean_size": 12.8, "mean_absolute_difference_in_changes_between_members_as_percent_of_their_mean_size": 16.4}, "ωB97M-V against r²SCAN+rVV10": {"on_each_member's_sign": {"agree": 3, "disagree": 0}, "on_each_pair's_order": {"agree": 3, "disagree": 0}, "mean_difference": 0.29, "mean_absolute_difference_as_percent_of_the_mean_size": 10.2, "mean_absolute_difference_in_changes_between_members_as_percent_of_their_mean_size": 12.1}, "RPBE against r²SCAN+rVV10": {"on_each_member's_sign": {"agree": 5, "disagree": 0}, "on_each_pair's_order": {"agree": 9, "disagree": 1}, "mean_difference": 0.794, "mean_absolute_difference_as_percent_of_the_mean_size": 28.0, "mean_absolute_difference_in_changes_between_members_as_percent_of_their_mean_size": 21.9}}}]}